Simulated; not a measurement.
{"step": "SiHOC(CH3)(CHC(CH3)(O))* → SiOC(CH3)(CHC(CH3)(O))* + H*", "face": "CoSi₂(110)", "about": "Part of a network of reactions for the thermal atomic layer deposition of CoSi2 on itself. The slab was cut from the crystal at rev-vdW-DF2's lattice (a = 5.349 Å), and is 7.6 Å thick, with its lowest 60% of atoms held and Co and Si outermost. In rev-vdW-DF2 its surface energy is 16% above that of the lowest face that was tried, (111), at chemical potentials midway between those of the film's equilibria with its two neighbouring solids. In rev-vdW-DF2's tests of this slab with Cl, CO and an adatom, a finer k-mesh than the energies' moved an energy of adsorption by up to 0.03 eV (1.8%), a wider cell (where the site was the same) by 0.02 eV (1.3%), and more held layers by 0.03 eV (1.8%), where the percentages are of those energies' mean size.", "method": "Plane-wave PAW DFT in our DFT code. rev-vdW-DF2 made the structures and vibrations, from starts that learned potentials proposed, and r²SCAN+rVV10, optB88-vdW and RPBE are single points on those structures. optB88-vdW is close kin to rev-vdW-DF2, so their agreement shows little, and RPBE has no dispersion, so it binds large fragments too weakly. A star marks what is adsorbed. Each fragment is alone in its cell on a clean face, where a film that grows is crowded and rough. Energies are electronic, with no zero-point energy unless they say so. The slab is Co30Si60, with its lowest 54 atoms held, in a cell of 1.21 nm² by 25 Å, with a dipole correction. Its k-mesh is 2×2 shifted for structures and 3×3 shifted for energies, which are extrapolated from a Gaussian smearing of 0.2 eV. Each energy had a search for lower electronic states. rev-vdW-DF2's also tested for a magnet, and the other methods have spin only where it found one. Wavenumbers are with the slab held still, so by the reduced mass the stretch of a bond to one of its atoms is too low, by up to about half where that atom is much the lighter. Reactants and products are each at their lowest found, and apart, from runs that aren't among those timed here. Atoms count as bonded within 1.22 times the sum of their covalent radii plus 0.1 Å, and hollows of different stacking aren't told apart.", "search": "The learned potential PET-MAD began 18 scans and 40 guesses with the bonds half made, and refined the lowest, which it also tried at 24 other places. Another learned potential climbed from 32 copies of the lowest tops. DFT tried 2 of the lowest paths, and a lower one may exist. Moves between sites and conformers are taken to be faster than the step. One calculator jumped between all these structures, which is the likely cause of any warning on its trajectory's energy.", "known_errors": ["Against 15 barriers of small molecules on Ru, Rh, Ir and NiAl, derived from measurements (three are those of functionals that match molecular beams, one of them RPBE), the mean absolute error was 0.41 eV (46% of the mean size) in rev-vdW-DF2, 0.50 (55%) in r²SCAN+rVV10, 0.35 (39%) in optB88-vdW and 0.16 (18%) in RPBE. On average rev-vdW-DF2 put the 7 from the gas 0.56 eV (77%) too low, the 5 splittings on the surface 0.29 eV (31%) too low and the 3 recombinations 0.28 eV (22%) too high. In rev-vdW-DF2, 29 differences between them of over 0.2 eV (0.87 on average) were 58% off, and 86% had the right sign. So rev-vdW-DF2 missed our pass mark (0.2 eV and 25%, with differences under 50% off and 85% right in sign). RPBE met it. Trends between faces are barely tested. No measured case had a halogen, a precursor or a large ligand, or was on Mo or a silicide.", "A random 162 steps were searched again on PET-MAD alone, about three times as hard and from another seed. In rev-vdW-DF2 its top was over 0.1 eV lower (about 14% of a typical barrier) in 24, and that much higher in 11. Only 10 of the lower ones were converged saddles that lead to the products, and those were at most 0.5 eV lower.", "As a test of the program alone, VASP made r²SCAN+rVV10 single points on the same structures for 1099 steps of smaller fragments without spin. Its barriers differed from our DFT code's by a mean 0.004 eV (0.6% of their mean size), and by at most 0.03."], "outcome": "The top is a saddle that was converged on DFT's forces, with a negative curvature along its mode. DFT relaxations from its two sides gave the structures before and after it. Those could stop at 0.05 eV/Å, so either may be a shelf and no true minimum.", "top_above_the_reactants_eV": {"rev-vdW-DF2": 0.49, "r²SCAN+rVV10": 0.64, "optB88-vdW": 0.5, "RPBE": 0.53, "range": "0.15 eV, 28% of their mean size (0.15 eV without RPBE)"}, "reaction_energy_eV": {"rev-vdW-DF2": 0.36, "r²SCAN+rVV10": 0.31, "optB88-vdW": 0.46, "RPBE": -0.1, "range": "0.56 eV, 182% of their mean size (0.15 eV without RPBE)", "signs": "differ, but only by RPBE's"}, "rates": {"about": "By transition-state theory, at kT/h over the highest in free energy of the top and the two sides, with no tunnelling, diffusion or count of equivalent paths. Where two fragments meet, a constant is per site, and is to be multiplied by both coverages. The adsorbate's atoms vibrate harmonically on a rigid slab, with imaginary modes and those under 50 cm⁻¹ raised to that, which understates the entropy of what is loosely bound.", "°C": [200, 300, 400], "forward": {"rev-vdW-DF2_zero_point_change_to_the_top_eV": -0.08, "rev-vdW-DF2_prefactor_over_the_top_at_300_°C_per_s": "1.6e+13", "log10_rate_constant_per_s": {"rev-vdW-DF2": [8.8, 9.6, 10.2], "r²SCAN+rVV10": [7.2, 8.3, 9.1], "optB88-vdW": [8.6, 9.5, 10.1], "RPBE": [8.4, 9.3, 9.9], "range": [1.6, 1.3, 1.1], "range_without_RPBE": [1.6, 1.3, 1.1]}}, "backward": {"rev-vdW-DF2_zero_point_change_to_the_top_eV": -0.06, "rev-vdW-DF2_prefactor_over_the_top_at_300_°C_per_s": "1.5e+12", "log10_rate_constant_per_s": {"rev-vdW-DF2": [11.4, 11.6, 11.7], "r²SCAN+rVV10": [9.2, 9.8, 10.2], "optB88-vdW": [12.3, 12.3, 12.3], "RPBE": [6.1, 7.2, 8.0], "range": [6.2, 5.1, 4.3], "range_without_RPBE": [3.1, 2.5, 2.1]}}}, "in_rev-vdW-DF2": {"apart": {"SiHOC(CH3)(CHC(CH3)(O))*": "C to 1 Co (×2); O to 1 Si (×2); C to 1 Si; Si to 1 Co and 2 Si", "SiOC(CH3)(CHC(CH3)(O))*": "C to 1 Co; O to 1 Si; Si to 2 Co and 4 Si", "H*": "H to 1 Co and 1 Si"}, "along_the_path": {"before": {"eV_against_the_top_on_the_structures_mesh": -0.17, "parting_Si15–H16_Å": 1.68, "bonded": "C to 1 Co (×2); O to 1 Si (×2); C to 1 Si; Si to 1 Co and 1 Si; H to 1 Co"}, "top": {"eV_against_the_top_on_the_structures_mesh": 0.0, "parting_Si15–H16_Å": 2.29, "bonded": "C to 1 Co (×2); O to 1 Si (×2); C to 1 Si; Si to 1 Co and 1 Si; H to 1 Co"}, "after": {"eV_against_the_top_on_the_structures_mesh": -0.06, "parting_Si15–H16_Å": 2.83, "bonded": "C to 1 Co (×2); O to 1 Si (×2); C to 1 Si; Si to 1 Co and 2 Si; H to 1 Co and 1 Si"}}, "at_the_top": {"bonds_to_the_slab_Å": {"C5–Co(s)": [2.1], "O6–Si(s)": [1.72], "C7–Co(s)": [2.1], "C9–Si(s)": [1.93], "O14–Si(s)": [1.85], "Si15–Co(s)": [2.33], "Si15–Si(s)": [2.53], "H16–Co(s)": [1.54]}, "own_bonds_Å": {"C1–C5": 1.5, "C5–O6": 1.42, "C5–C7": 1.43, "C7–C9": 1.51, "C9–C10": 1.51, "C9–O14": 1.5, "O14–Si15": 1.87}, "bader_charge_e": -1.9, "bader_charges_e": {"C1": 0.04, "C5": 0.38, "O6": -1.29, "C7": -0.14, "C9": -0.19, "C10": 0.03, "O14": -1.39, "Si15": 0.73}, "work_function_eV": {"clean": 5.09, "with_it": 4.57}, "d_band_centre_of_the_bonded_atoms_when_clean_eV": -1.17, "largest_move_of_a_slab_atom_Å": 0.31, "wavenumbers_cm-1": "489i 127 127 144 161 176 191 212 251 257 267 274 301 324 390 423 436 455 515 561 592 630 726 790 839 896 987 1008 1014 1074 1111 1150 1220 1348 1354 1378 1414 1423 1426 1437 1753 2919 2920 2992 2994 2997 3011 3032", "structure_Å": "C1 0.00 0.00 3.00; H2 0.90 0.53 2.66; H3 -0.81 0.72 3.16; H4 0.24 -0.49 3.96; C5 -0.40 -1.07 2.01; O6 0.69 -1.92 1.72; C7 -1.76 -1.51 1.95; H8 -2.46 -0.90 2.55; C9 -2.20 -2.92 1.67; C10 -1.83 -3.94 2.73; H11 -0.74 -3.94 2.86; H12 -2.30 -3.67 3.69; H13 -2.15 -4.95 2.44; O14 -3.68 -3.00 1.45; Si15 -5.12 -1.92 1.97; H16 -6.75 -3.41 1.37; Co(s) -1.21 -0.61 0.13; Si(s) 0.66 -2.20 0.03; Si(s) -1.56 -3.11 -0.15; Si(s) -4.32 -3.93 -0.01; Co(s) -6.30 -2.66 0.10; Si(s) -5.52 -0.36 0.02"}}, "run_times": ["a search for a fragment's poses with the learned potential PET-MAD (106 atoms): 1,585 s on 16 vCPUs (Intel Xeon).", "a search for a step's saddles with the learned potential PET-MAD (106 atoms): 2,112 s on 16 vCPUs (AMD EPYC).", "rev-vdW-DF2 search for a saddle and its ends in our DFT code, with the learned potential PET-MAD choosing the steps (106 atoms): 490 s on 16 vCPUs (AMD EPYC).", "rev-vdW-DF2 relaxation of a slab in our DFT code (90 atoms): 25 s on 16 vCPUs (AMD EPYC).", "rev-vdW-DF2 single point on a slab in our DFT code, with a search for lower electronic states, 3 runs (90 to 106 atoms): 59 to 470 s each on 16 vCPUs (AMD EPYC, Intel Xeon).", "r²SCAN+rVV10 single point on a slab in our DFT code, with a search for lower electronic states, 2 runs (90 to 106 atoms): 132 to 197 s each on 16 vCPUs (AMD EPYC).", "optB88-vdW single point on a slab in our DFT code, with a search for lower electronic states, 2 runs (90 to 106 atoms): 50 to 154 s each on 16 vCPUs (AMD EPYC, Intel Xeon).", "RPBE single point on a slab in our DFT code, with a search for lower electronic states, 2 runs (90 to 106 atoms): 38 to 45 s each on 16 vCPUs (AMD EPYC).", "searches for saddles and their ends with a learned potential, and not DFT (106 atoms): 22 s on one shared H100.", "rev-vdW-DF2 force constants of an adsorbate by finite differences in our DFT code, 3 runs (106 atoms): 684 to 725 s each on 16 vCPUs (AMD EPYC, Intel Xeon)."]}